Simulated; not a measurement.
{"film": "amorphous In–Ga oxide (In:Ga = 3:1)", "defect": "one H in an oxygen vacancy", "method": "Plane-wave PAW DFT in VASP 6.6.1, with the potentials In_d, Ga_d_GW, Zn, O and H, at 450 eV, in a periodic amorphous cell of about 72 metal atoms, made self-consistent at the one k-point (¼, ¼, ¼). Each run begins with a rough one in PBEsol, which in a charged cell gives a BRMIX warning, as it starts from neutral atoms. Every run is a single point at a structure that r²SCAN relaxed in our DFT code, in a cell that a learned potential had quenched. A defect's structure is a minimum from a search about one site. It needn't be the lowest there, nor its charge the stable one. The cell has one defect for about 100 O, and a uniform background cancels any charge. Its O are matched to the perfect film's by the least movement, which also names any vacant site, and a distance from the defect is from the nearest of that site and its H. r²SCAN and LAK are meta-GGAs, and HSE06 is a screened hybrid. A shift is a core electron's binding energy, as XPS sees it, less its element's mean in the perfect cell. An initial-state shift has no hole, and is that of the depth of r²SCAN's 1s level, for the metals too. A shift with the hole comes from the cost in total energy of taking an electron from one atom's O 1s, In 3d, Ga 2p or Zn 2p shell and out of the cell, while the valence electrons relax, without spin, and the atoms and the other core electrons are held. That cost less the 1s level's depth is set against its mean over eight O, or two atoms of that metal, drawn at random from the perfect cell, and the difference is added to the initial-state shift. A defect's cell is aligned with the perfect one on the levels of the half of the atoms that lie furthest from the defect. The atoms described are any hydroxyl's O, the nearest metal to any H on metal and, where electrons are trapped, the nearby metal or pair of metals whose spheres gain most s electrons in r²SCAN. Beside an H, those must also match the metals that hold the electrons in our DFT code. If that leaves no O or no metal, the most changed one is added, which is that within 4 Å whose 1s level the defect moves most, up or down. In, Ga and Zn count as bonded to O within 2.65, 2.35 and 2.5 Å, and to H within 2.45, 2.2 and 2.25, and H to O within 1.3.", "film's_making": "The film is modelled by 8 cubic, periodic and stoichiometric cells of 180 atoms, with no surface and no hydrogen of their own. A learned potential cooled each from a melt, at 10 K/ps from 1,900 to 700 K, at no pressure. r²SCAN relaxed the cells to zero pressure, though a cube keeps a shear stress of about 1 GPa, and aged them: it put a vacancy (neutral, and +2) or a proton at each O, or a hydride beside each metal atom, relaxed, undid that and relaxed again, and kept any form that was over 0.04 eV lower with no O–O or metal–metal bond. A wider search can still find lower ones. A sputtered or ALD film isn't made so, and its structure may differ.", "known_errors": "An initial-state shift can have the wrong sign beside a defect: in our first 450 or so defects, r²SCAN's hole added 0.4 to 1.0 eV at a hydroxyl, and took 0.3 to 1.0 eV from a metal with trapped electrons, 0.2 ± 0.1 from a hydride's metal and 0.1 ± 0.2 from an O beside a vacancy. Beside a charged defect that was alone, with no free carriers, the shifts would be roughly 0.2 eV higher for each positive charge and lower for each negative one, which can be 100% of them, and that isn't added. The few drawn atoms leave the zero of the shifts with a hole unsure by about 0.04 eV, or 8% of a shift of 0.5 eV. In five defects' cells, a cutoff of 600 eV or four k-points moved r²SCAN's shifts by at most 0.01 eV, or 2% of their mean size. Between gases, such shifts were within about 5% of those of PySCF with all electrons, though each metal had only two or three gases. No larger cell was tried, and no second code has repeated a film.", "lab_check": "Against hydroxyls' measured O 1s shifts in eight crystalline hydroxides and oxyhydroxides, r²SCAN's were 14% (0.16 eV) off on average, mostly too small, which passes our bar of 25%. LAK's and HSE06's were 12% off. In amorphous InGaZnO₄, ZnGa₂O₄ and ZnAl₂O₄, seven separations of O 1s from a metal's line, less the same in that metal's own oxide, were 92% (0.23 eV) off in r²SCAN, which misses that bar, though the sources themselves scatter by 0.1 to 0.3 eV. The shifts of metal–metal bonds in GaSe and InSe had the right sign and were 33% too small, but are too few for a test. No shift at a vacancy or a hydride was checked.", "series": "XPS shifts: single H atoms in oxygen vacancies in amorphous In–Ga oxide (In:Ga = 3:1)", "cell": {"name": "cell 5, site 78", "atoms_with_no_defect": "In54 Ga18 O108", "side_Å": 13.21, "film's_density_g/cm³": 6.51}, "charge": "−1", "hydrogen_is": "H on metal", "metals_about_the_vacant_site_in_the_perfect_film": "In3Ga", "atoms_within_4_Å_of_the_defect_or_described_below,_by_their_numbers_in_this_cell,_xyz_in_Å": "the vacant site: -0.26 0.40 -0.49; H 179: 0.00 0.00 0.00; Ga 67: 0.85 1.41 0.91; In 11: -1.61 -0.92 -0.49; In 38: 0.94 -0.14 -2.04; O 149: -0.83 0.97 -2.44; O 112: -0.15 2.62 -0.17; O 132: 0.04 -2.10 -1.30; O 77: -0.25 0.83 2.33; O 145: 2.35 0.83 -0.59; O 110: -2.79 0.60 0.29; In 41: -2.12 2.24 -0.98; O 160: 1.98 -0.05 1.89; Ga 64: 0.44 -0.84 2.98; Ga 66: 3.22 -0.43 0.53; O 177: 0.82 -2.57 2.11; O 155: -2.60 -1.44 -2.23; In 25: 1.29 -3.20 0.06; O 105: -2.62 -2.32 0.77; O 148: 1.88 1.49 -3.23; O 174: -1.36 -1.52 3.05; O 83: 3.11 -2.08 -0.19; O 92: 2.03 2.77 1.58; In 7: -2.04 -0.14 -3.86; O 86: 2.32 -1.26 -3.01; In 19: -3.34 3.09 -3.49", "about_this_form": ["In r²SCAN this form's highest filled level lies over the conduction edge or within 0.3 eV of it, so in a larger cell the band may take its electrons.", "Its H is bonded as at charge +1, and metals nearby trap the two further electrons. Except in Ga-rich films with no In, such forms nearly always lie over their site's form at +1 in HSE06, even with the Fermi level at the conduction edge."], "atoms": [{"line": "O 1s of atom 149", "is": "the most changed O within 4 Å", "neighbours_(and_how_many_O_each_metal_has)": "In at 2.13 Å (5 O), In at 2.17 Å (6 O), In at 2.33 Å (4 O), In at 2.33 Å (6 O)", "from_the_defect_Å": 2.11, "in_the_perfect_film": "In at 2.10 Å (5 O), In at 2.19 Å (5 O), In at 2.21 Å (6 O), In at 2.46 Å (6 O)", "moved_from_there_Å": 1.37, "initial-state_shift_in_r²SCAN_eV": 0.13, "of_which_the_change_from_the_perfect_film_eV": -0.37, "shift_with_the_hole_eV": {"r²SCAN": -0.25, "LAK": -0.29, "HSE06": -0.28}}, {"line": "Ga 2p of atom 67", "is": "the nearest metal to an H on metal", "neighbours": "O at 1.89, 1.90, 1.92, 2.10 and 2.19 Å; H at 1.88 Å; nearest metal Ga at 3.03 Å", "from_the_defect_Å": 1.88, "in_the_perfect_film": "O at 1.93, 1.94, 1.95, 2.01, 2.11 and 2.15 Å; nearest metal Ga at 3.01 Å", "moved_from_there_Å": 0.09, "initial-state_shift_in_r²SCAN_eV": 0.14, "of_which_the_change_from_the_perfect_film_eV": 0.22, "shift_with_the_hole_eV": {"r²SCAN": -0.04, "LAK": -0.02, "HSE06": -0.03}}, {"line": "In 3d of atom 41", "is": "a metal with a share of the trapped electrons", "neighbours": "O at 2.17, 2.17, 2.25 and 2.33 Å; nearest metal In at 2.91 Å", "from_the_defect_Å": 2.66, "in_the_perfect_film": "O at 2.08, 2.10, 2.12, 2.15 and 2.28 Å; nearest metal In at 3.13 Å", "moved_from_there_Å": 0.53, "s_electrons_gained_in_r²SCAN": 0.12, "initial-state_shift_in_r²SCAN_eV": 0.3, "of_which_the_change_from_the_perfect_film_eV": 0.06, "shift_with_the_hole_eV": {"r²SCAN": -0.33, "LAK": -0.36, "HSE06": -0.39}}, {"line": "In 3d of atom 19", "is": "a metal with a share of the trapped electrons", "neighbours": "O at 2.12, 2.15, 2.19 and 2.23 Å; nearest metal In at 2.91 Å", "from_the_defect_Å": 5.06, "in_the_perfect_film": "O at 2.04, 2.07, 2.13, 2.16 and 2.19 Å; nearest metal In at 3.32 Å", "moved_from_there_Å": 0.23, "s_electrons_gained_in_r²SCAN": 0.09, "initial-state_shift_in_r²SCAN_eV": 0.29, "of_which_the_change_from_the_perfect_film_eV": 0.22, "shift_with_the_hole_eV": {"r²SCAN": -0.24, "LAK": -0.3, "HSE06": -0.28}}], "other_atoms_within_4_Å": {"columns": "the atom (and its neighbours), its distance from the defect in Å, its initial-state shift in r²SCAN, and the change in that from the perfect film, in eV", "rows": ["In 11 (4 O and 1 H, was 5 O) 1.89 0.29 0.32", "In 38 (5 O and 1 H, was 6 O) 2.03 0.22 0.44", "O 112 (In2Ga) 2.25 0.07 0.13", "O 132 (In4) 2.47 0.48 0.20", "O 77 (InGa2) 2.48 -0.46 0.09", "O 145 (In2Ga2) 2.56 0.52 0.32", "O 110 (In3, was In4) 2.66 -0.33 0.07", "O 160 (InGa3) 2.74 0.12 0.15", "Ga 64 (5 O) 3.13 -0.37 -0.02", "Ga 66 (4 O) 3.29 0.32 0.19", "O 177 (In3Ga) 3.43 0.34 0.05", "O 155 (In3) 3.45 -0.14 0.14", "In 25 (6 O) 3.45 0.19 0.22", "O 105 (In3Ga) 3.58 0.93 -0.03", "O 148 (In4) 3.64 -0.05 -0.18", "O 174 (In2Ga) 3.67 -0.51 -0.02", "O 83 (In2Ga) 3.74 0.10 0.13", "O 92 (In3Ga) 3.78 -0.06 0.19", "In 7 (6 O) 3.85 -0.39 -0.18", "O 86 (In3) 3.97 -0.49 0.00"]}, "initial-state_shifts_in_r²SCAN_of_the_cell's_107_O": {"mean_change_from_the_perfect_film_of_the_15_within_4_Å_eV": 0.06, "greatest_eV": {"here": 0.93, "at_the_same_sites_in_the_perfect_film": 0.96}, "number_over_+0.8_eV": {"here": 1, "at_the_same_sites_in_the_perfect_film": 1}}, "rough_addition_to_the_shifts_beside_the_defect_if_it_were_alone,_with_no_background_or_free_carriers,_as_a_point_charge_in_the_film's_calculated_static_permittivity_eV": -0.17, "mean_seconds_for_one_hole_on_16_vCPUs,_with_the_last_two_starting_from_r²SCAN's_orbitals": {"the start in PBEsol": 276, "r²SCAN": 423, "LAK": 601, "HSE06": 2599}, "run_times": ["r²SCAN ground state, with core levels and field gradients, in VASP, 2 runs (180 atoms): 562 to 815 s each on 16 vCPUs (AMD EPYC).", "single points with a core hole in r²SCAN, then LAK, then HSE06, in VASP, 4 runs (180 atoms): 2,830 to 4,749 s each on 16 vCPUs (AMD EPYC, Intel Xeon).", "LAK ground state, with core levels and field gradients, in VASP (180 atoms): 810 s on 16 vCPUs (Intel Xeon).", "HSE06 ground state, with core levels and field gradients, in VASP (180 atoms): 3,444 s on 16 vCPUs (AMD EPYC)."]}